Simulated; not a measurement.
{"film": "amorphous In–Ga–Zn oxide (In:Ga:Zn = 1:2:1)", "defect": "one H in an oxygen vacancy", "method": "Plane-wave PAW DFT in VASP 6.6.1, with the potentials In_d, Ga_d_GW, Zn, O and H, at 450 eV, in a periodic amorphous cell of about 72 metal atoms, made self-consistent at the one k-point (¼, ¼, ¼). Each run begins with a rough one in PBEsol, which in a charged cell gives a BRMIX warning, as it starts from neutral atoms. Every run is a single point at a structure that r²SCAN relaxed in our DFT code, in a cell that a learned potential had quenched. A defect's structure is a minimum from a search about one site. It needn't be the lowest there, nor its charge the stable one. The cell has one defect for about 100 O, and a uniform background cancels any charge. Its O are matched to the perfect film's by the least movement, which also names any vacant site, and a distance from the defect is from the nearest of that site and its H. r²SCAN and LAK are meta-GGAs, and HSE06 is a screened hybrid. A shift is a core electron's binding energy, as XPS sees it, less its element's mean in the perfect cell. An initial-state shift has no hole, and is that of the depth of r²SCAN's 1s level, for the metals too. A shift with the hole comes from the cost in total energy of taking an electron from one atom's O 1s, In 3d, Ga 2p or Zn 2p shell and out of the cell, while the valence electrons relax, without spin, and the atoms and the other core electrons are held. That cost less the 1s level's depth is set against its mean over eight O, or two atoms of that metal, drawn at random from the perfect cell, and the difference is added to the initial-state shift. A defect's cell is aligned with the perfect one on the levels of the half of the atoms that lie furthest from the defect. The atoms described are any hydroxyl's O, the nearest metal to any H on metal and, where electrons are trapped, the nearby metal or pair of metals whose spheres gain most s electrons in r²SCAN. Beside an H, those must also match the metals that hold the electrons in our DFT code. If that leaves no O or no metal, the most changed one is added, which is that within 4 Å whose 1s level the defect moves most, up or down. In, Ga and Zn count as bonded to O within 2.65, 2.35 and 2.5 Å, and to H within 2.45, 2.2 and 2.25, and H to O within 1.3.", "film's_making": "The film is modelled by 8 cubic, periodic and stoichiometric cells of 171 atoms, with no surface and no hydrogen of their own. A learned potential cooled each from a melt, at 10 K/ps from 1,900 to 700 K, at no pressure. r²SCAN relaxed the cells to zero pressure, though a cube keeps a shear stress of about 1 GPa, and aged them: it put a vacancy (neutral, and +2) or a proton at each O, or a hydride beside each metal atom, relaxed, undid that and relaxed again, and kept any form that was over 0.04 eV lower with no O–O or metal–metal bond. A wider search can still find lower ones. A sputtered or ALD film isn't made so, and its structure may differ.", "known_errors": "An initial-state shift can have the wrong sign beside a defect: in our first 450 or so defects, r²SCAN's hole added 0.4 to 1.0 eV at a hydroxyl, and took 0.3 to 1.0 eV from a metal with trapped electrons, 0.2 ± 0.1 from a hydride's metal and 0.1 ± 0.2 from an O beside a vacancy. Beside a charged defect that was alone, with no free carriers, the shifts would be roughly 0.2 eV higher for each positive charge and lower for each negative one, which can be 100% of them, and that isn't added. The few drawn atoms leave the zero of the shifts with a hole unsure by about 0.04 eV, or 8% of a shift of 0.5 eV. In five defects' cells, a cutoff of 600 eV or four k-points moved r²SCAN's shifts by at most 0.01 eV, or 2% of their mean size. Between gases, such shifts were within about 5% of those of PySCF with all electrons, though each metal had only two or three gases. No larger cell was tried, and no second code has repeated a film.", "lab_check": "Against hydroxyls' measured O 1s shifts in eight crystalline hydroxides and oxyhydroxides, r²SCAN's were 14% (0.16 eV) off on average, mostly too small, which passes our bar of 25%. LAK's and HSE06's were 12% off. In amorphous InGaZnO₄, ZnGa₂O₄ and ZnAl₂O₄, seven separations of O 1s from a metal's line, less the same in that metal's own oxide, were 92% (0.23 eV) off in r²SCAN, which misses that bar, though the sources themselves scatter by 0.1 to 0.3 eV. The shifts of metal–metal bonds in GaSe and InSe had the right sign and were 33% too small, but are too few for a test. No shift at a vacancy or a hydride was checked.", "series": "XPS shifts: single H atoms in oxygen vacancies in amorphous In–Ga–Zn oxide (In:Ga:Zn = 1:2:1)", "cell": {"name": "cell 4, site 90", "atoms_with_no_defect": "In18 Ga36 Zn18 O99", "side_Å": 12.97, "film's_density_g/cm³": 5.66}, "charge": "+1", "hydrogen_is": "H on metal", "metals_about_the_vacant_site_in_the_perfect_film": "GaZn3", "atoms_within_4_Å_of_the_defect_or_described_below,_by_their_numbers_in_this_cell,_xyz_in_Å": "the vacant site: -0.51 -0.40 0.08; H 170: 0.00 0.00 0.00; Zn 67: 0.57 -0.25 1.58; Zn 61: -1.24 1.14 -0.24; Zn 59: -0.03 -1.92 -1.26; O 92: -1.70 -2.40 -0.51; O 74: -2.63 0.34 1.15; Ga 44: -2.99 -1.44 0.45; O 144: -1.89 0.78 -2.01; O 121: 2.44 -0.76 1.32; O 132: 0.85 -0.98 -2.63; O 73: 0.42 -2.12 2.28; O 156: -0.23 0.99 2.79; O 118: 0.82 -3.29 0.00; O 72: -1.58 2.94 0.31; O 88: 1.36 3.03 -0.53; In 3: -0.94 -3.58 1.39; O 142: -2.60 -2.44 1.99; O 166: -3.93 -0.64 -0.97; In 9: -0.61 0.26 -3.53; Ga 23: 2.16 -2.59 1.27; In 6: -2.19 0.75 3.26; O 107: -1.87 -1.60 -3.40; Ga 52: 2.70 2.82 0.70", "about_this_form": ["A wider search in r²SCAN has since found a lower form at this site and charge."], "atoms": [{"line": "O 1s of atom 92", "is": "the most changed O within 4 Å", "neighbours_(and_how_many_O_each_metal_has)": "Ga at 1.88 Å (5 O), Zn at 1.89 Å (3 O), Zn at 2.11 Å (4 O), In at 2.36 Å (6 O)", "from_the_defect_Å": 2.41, "in_the_perfect_film": "Ga at 1.92 Å (5 O), Zn at 1.92 Å (4 O), Zn at 1.95 Å (4 O), In at 2.41 Å (6 O)", "moved_from_there_Å": 0.29, "initial-state_shift_in_r²SCAN_eV": -0.06, "of_which_the_change_from_the_perfect_film_eV": 0.81, "shift_with_the_hole_eV": {"r²SCAN": -0.1, "LAK": -0.12, "HSE06": -0.13}}, {"line": "Zn 2p of atom 67", "is": "the nearest metal to an H on metal", "neighbours": "O at 1.91, 1.95 and 2.00 Å; H at 1.70 Å; nearest metal Ga at 2.85 Å", "from_the_defect_Å": 1.7, "in_the_perfect_film": "O at 1.91, 1.94, 1.97 and 1.99 Å; nearest metal Ga at 2.85 Å", "moved_from_there_Å": 0.15, "initial-state_shift_in_r²SCAN_eV": 0.63, "of_which_the_change_from_the_perfect_film_eV": 0.87, "shift_with_the_hole_eV": {"r²SCAN": 0.32, "LAK": 0.3, "HSE06": 0.32}}], "other_atoms_within_4_Å": {"columns": "the atom (and its neighbours), its distance from the defect in Å, its initial-state shift in r²SCAN, and the change in that from the perfect film, in eV", "rows": ["Zn 61 (3 O and 1 H, was 4 O) 1.71 0.36 0.58", "Zn 59 (3 O, was 4 O) 2.08 0.95 0.97", "O 74 (InGa2Zn) 2.48 0.24 0.64", "Ga 44 (5 O) 2.71 -0.02 0.55", "O 144 (InZn2) 2.78 -0.64 0.09", "O 121 (Ga2Zn) 2.87 -0.01 -0.01", "O 132 (In2Zn) 2.93 0.22 0.27", "O 73 (In2GaZn) 2.93 -0.09 0.18", "O 156 (InGaZn) 2.97 0.20 0.07", "O 118 (InGa2Zn) 3.19 0.22 0.11", "O 72 (GaZn2) 3.36 -0.59 0.04", "O 88 (Ga2Zn) 3.36 0.27 -0.09", "In 3 (6 O) 3.46 -0.47 0.05", "O 142 (InGa2) 3.50 -0.72 0.12", "O 166 (InGa2) 3.59 -0.20 0.09", "In 9 (6 O) 3.59 -0.04 0.08", "Ga 23 (5 O) 3.61 -0.24 0.04", "In 6 (5 O) 3.77 0.04 0.25", "O 107 (InGa2) 3.93 0.06 0.26", "Ga 52 (4 O) 3.96 -0.13 -0.10"]}, "initial-state_shifts_in_r²SCAN_of_the_cell's_98_O": {"mean_change_from_the_perfect_film_of_the_13_within_4_Å_eV": 0.2, "greatest_eV": {"here": 0.75, "at_the_same_sites_in_the_perfect_film": 0.71}, "number_over_+0.8_eV": {"here": 0, "at_the_same_sites_in_the_perfect_film": 0}}, "rough_addition_to_the_shifts_beside_the_defect_if_it_were_alone,_with_no_background_or_free_carriers,_as_a_point_charge_in_the_film's_calculated_static_permittivity_eV": 0.21, "mean_seconds_for_one_hole_on_16_vCPUs,_with_the_last_two_starting_from_r²SCAN's_orbitals": {"the start in PBEsol": 256, "r²SCAN": 428, "LAK": 518, "HSE06": 2476}, "run_times": ["r²SCAN ground state, with core levels and field gradients, in VASP, 2 runs (171 atoms): 749 to 1,137 s each on 16 vCPUs (AMD EPYC, Intel Xeon).", "single points with a core hole in r²SCAN, then LAK, then HSE06, in VASP, 2 runs (171 atoms): 3,492 to 3,869 s each on 16 vCPUs (Intel Xeon).", "LAK ground state, with core levels and field gradients, in VASP (171 atoms): 1,008 s on 16 vCPUs (AMD EPYC).", "HSE06 ground state, with core levels and field gradients, in VASP (171 atoms): 3,201 s on 16 vCPUs (AMD EPYC)."]}